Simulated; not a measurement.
{"formula": "Ca2Mn2P2N", "space_group": "C2/m", "property": "relaxed structure and formation energy", "method": {"name": "r²SCAN", "program": "dft", "known_error": "On magnetic metals in our tests, it missed measured formation enthalpies by 0.08 eV per atom and volumes by 2% on average. Its competing phases and elements may have used any of our builds. Put on one zero, their energies agreed within 0.13 meV per atom in nine of ten, but about one magnetic run in fifty ended in another state."}, "notes": ["A learned potential took the relaxation's first steps, and DFT finished it. No distortion of lower symmetry was looked for, except any that an order of spins or orbitals brings, so the crystal may be unstable against one.", "The hull is built from a list of measured and predicted phases of these elements, in the same method. Most of those were relaxed by a learned potential and then loosely by DFT, which in a few left the potential's cell as it was.", "In our tests the cohesive energies of 22 transition metals missed by 0.4 eV per atom on average, and a compound carries its elements' errors in proportion.", "The states at the Fermi level are averaged over about 0.1 eV.", "Our list of phases has no other structure of this formula, so none was compared.", "r²SCAN can give a metal moments that are too large, or that the real one lacks, and can choose the wrong order."], "structure": {"cell": {"a": 11.192, "b": 3.704, "c": 6.81, "beta": 122.34}, "sites": [["Ca", "4i", 0.4434, 0, 0.7042], ["Mn", "4i", 0.1859, 0, 0.0707], ["P", "4i", 0.1802, 0, 0.7128], ["N", "2a", 0, 0, 0]], "relaxed_in": "r²SCAN", "before_relaxation": {"source": "a guess, made by putting other elements into a known structure and scaling its cell", "space_group": "C2/m", "cell": {"a": 10.499, "b": 3.698, "c": 6.811, "beta": 123.33}, "sites": [["Ca", "4i", 0.4409, 0, 0.6875], ["Mn", "4i", 0.1838, 0, 0.0663], ["P", "4i", 0.1962, 0, 0.7587], ["N", "2a", 0, 0, 0]]}}, "values": {"formation_energy_eV_per_atom": -1.072, "energy_above_hull_meV_per_atom": 3, "cohesive_energy_eV_per_atom": 4.24, "band_gap_eV": 0.0, "states_at_fermi_level_per_eV_per_atom": 0.19, "unenhanced_sommerfeld_coefficient_mJ_per_K2_per_mol_of_atoms": 0.44, "density_g_per_cm3": 3.7, "volume_Å3_per_atom": 17.04, "magnetic_order": "antiferromagnetic", "kind_of_order_is_decided_in_this_method": true, "net_moment_μB_per_formula_unit": 0.0, "dimensions_of_bonding": 3, "is_polar": false, "nearest_neighbours_Å": {"Mn–N": 1.87, "Mn–P": 2.34, "Ca–N": 2.55}, "neighbours": {"Ca": "2 N at 2.55 Å (93° apart), 5 P (1 at 2.98, 2 at 3.03 and 2 at 3.21 Å) and 4 Mn (2 at 3.13 and 2 at 3.20 Å)", "Mn": "1 N at 1.87 Å, 3 P (2 at 2.34 and 1 at 2.40 Å) and 2 Mn at 2.81 Å [MnNP₃ tetrahedron, angles 104 to 114°]", "P": "3 Mn (2 at 2.34 and 1 at 2.40 Å) and 5 Ca (1 at 2.98, 2 at 3.03 and 2 at 3.21 Å)", "N": "2 Mn at 1.87 Å (180° apart) and 4 Ca at 2.55 Å"}, "shortest_distances_of_other_pairs_Å": {"Ca–Ca": 3.52}, "lowest_mixture_of_other_formulas": [{"formula": "CaMn2PN", "space_group": "Cmcm", "share_of_atoms": 0.446, "formation_energy_eV_per_atom": -0.962, "structure_is_from": "Alexandria"}, {"formula": "CaMn2P2", "space_group": "P-3m1", "share_of_atoms": 0.268, "formation_energy_eV_per_atom": -0.989, "structure_is_from": "the Materials Project"}, {"formula": "Ca3P2", "space_group": "C2/m", "share_of_atoms": 0.179, "formation_energy_eV_per_atom": -1.334, "structure_is_from": "OQMD"}, {"formula": "Ca2PN3", "space_group": "Cmce", "share_of_atoms": 0.107, "formation_energy_eV_per_atom": -1.33, "structure_is_from": "the Materials Project"}], "energy_above_that_mixture_meV_per_atom": 3}, "notes_on_the_results": {"notes": ["Through its 5 P and 2 N, Ca shares faces with 3 Ca, edges with 5 Ca and 6 Mn, and corners with 6 Ca and 7 Mn. Through its 3 P and 1 N, Mn shares edges with 6 Ca and 2 Mn, and corners with 7 Ca and 3 Mn (Mn–P/N–Mn 104 to 180°).", "The formation energy is relative to fcc Ca, antiferromagnetic δ-Mn (lower in r²SCAN than its usual form), black P (measured enthalpies usually start from red P or else from white P, which lies higher) and N₂ molecules.", "Its electrons could fill whole bands, but these overlap the next by at least 1.18 eV."]}, "run_times": {"relaxation_and_ground_state": ["The learned potential PET-OMat, first guess at the structure, which DFT may not use (7 atoms): 8 s on 4 vCPUs (AMD EPYC).", "r²SCAN single point, 7 runs (7 atoms): from 10 s (72 k-points, spin-polarised) to 13 s (480 k-points, light settings) on 4 vCPUs (AMD EPYC), summing to 82 s.", "r²SCAN single point, 34 runs: from 7 s (7 atoms, 450 k-points, spin-polarised, light settings) to 27 s (14 atoms, 240 k-points, spin-polarised, light settings) on 16 vCPUs (AMD EPYC), summing to 7.2 min.", "r²SCAN relaxation, 12 runs: from 13 s (14 atoms, 180 k-points, spin-polarised, 2 steps) to 27 s (14 atoms, 180 k-points, spin-polarised, 8 steps) on 16 vCPUs, summing to 4.0 min.", "r²SCAN single point with band energies (14 atoms, 432 k-points, bands at 262 k-points, spin-polarised): 45 s on 16 vCPUs (Intel Xeon).", "Together these used 3.3 vCPU-hours."]}}